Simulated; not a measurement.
{"formula": "Al", "space_group": "R-3m", "property": "relaxed structure and formation energy", "method": {"name": "r²SCAN", "program": "dft", "known_error": "On elements in our tests, it missed measured volumes by 1.5% on average. Its competing phases and elements may have used any of our builds. Put on one zero, their energies agreed within 0.13 meV per atom in nine of ten, but about one magnetic run in fifty ended in another state."}, "notes": ["A learned potential took the relaxation's first steps, and DFT finished it. No distortion of lower symmetry was looked for, except any that an order of spins or orbitals brings, so the crystal may be unstable against one.", "The hull is built from a list of measured and predicted phases of these elements, in the same method. Most of those were relaxed by a learned potential and then loosely by DFT, which in a few left the potential's cell as it was.", "The states at the Fermi level are averaged over about 0.1 eV.", "A label such as Al1 counts that element's sites, in the structure's order.", "The formation energy is relative to fcc Al."], "structure": {"cell": {"a": 2.821, "c": 20.916}, "sites": [["Al", "3a", 0, 0, 0], ["Al", "6c", 0, 0, 0.2225]], "relaxed_in": "r²SCAN", "before_relaxation": {"source": "a calculated one from the Open Quantum Materials Database", "space_group": "R-3m", "cell": {"a": 2.878, "c": 20.879}, "sites": [["Al", "3a", 0, 0, 0], ["Al", "6c", 0, 0, 0.2223]]}}, "values": {"formation_energy_eV_per_atom": 0.024, "energy_above_hull_meV_per_atom": 24, "cohesive_energy_eV_per_atom": 3.57, "band_gap_eV": 0.0, "states_at_fermi_level_per_eV_per_atom": 0.38, "unenhanced_sommerfeld_coefficient_mJ_per_K2_per_mol_of_atoms": 0.89, "density_g_per_cm3": 2.8, "volume_Å3_per_atom": 16.02, "magnetic_order": "none", "dimensions_of_bonding": 3, "is_polar": false, "nearest_neighbours_Å": {"Al–Al": 2.82}, "neighbours": {"Al1": "12 Al (6 at 2.82 and 6 at 2.83 Å) [cuboctahedron]", "Al2": "12 Al (6 at 2.82, 3 at 2.83 and 3 at 2.85 Å) [anticuboctahedron]"}}, "measured": ["Measured on Al (fcc, Fm-3m): Sommerfeld coefficient 1.36 mJ/(K²·mol of atoms).", "Measured on Al (phase not stated): Sommerfeld coefficient 1.35 mJ/(K²·mol of atoms) (normal state in 300 Oe field, low-temperature specific heat).", "Measured on Al (phase not stated): band gap 0 eV (a metal, no gap).", "Measured on Al (fcc, Fm-3m): cohesive energy 3.36 eV per atom.", "Measured on Al (Fm-3m): cohesive energy 330 kJ/mol (sublimation enthalpy at 298 K).", "Measured on Al (fcc, Fm-3m): cohesive energy 3.39 eV per atom.", "Measured on Al (fcc, Fm-3m): density 2.7 g/cm³.", "Measured on Al (phase not stated): density 2.7 g/cm³ (4.2 K, 99.7% purity).", "Measured on Al (phase not stated): density 2.7 g/cm³ (293 K, cubic).", "Measured on Al (Fm-3m): volume 16.41 Å³/atom (diffraction).", "Measured on Al (Fm-3m): volume 16.60 Å³/atom (diffraction)."], "notes_on_the_results": {"notes": ["Another structure of this formula, a measured one (COD 9012002) in space group Fm-3m, lies 23 meV per atom below the crystal. That structure has a formation energy of 0.001 eV per atom and 15.9 Å³ per atom, and is listed with 1 atom in its primitive cell. On its own mesh of k-points, that structure's gap is zero in r²SCAN.", "No moments survive from a start with parallel spins."]}, "run_times": {"relaxation_and_ground_state": ["The learned potential PET-MAD, first guess at the structure, which DFT may not use (3 atoms): 14 s on 4 vCPUs (AMD EPYC).", "r²SCAN single point (3 atoms, 256 k-points, spin-polarised): 5 s on 4 vCPUs (AMD EPYC).", "r²SCAN relaxation (3 atoms, 1,024 k-points, 6 steps): 7 s on 4 vCPUs (AMD EPYC).", "r²SCAN relaxation (3 atoms, 5,488 k-points, 5 steps): 9 s on 16 vCPUs (AMD EPYC).", "r²SCAN single point with band energies (3 atoms, 1,024 k-points, bands at 525 k-points): 8 s on 4 vCPUs (AMD EPYC).", "Together these used 4.7 vCPU-minutes."]}}